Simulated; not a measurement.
{"material": "amorphous SiO₂/largely crystalline HfO₂ with an oxide layer of 75% Dy and 25% Ca", "family": "dipole layers between amorphous silica and largely crystalline hafnia", "design": {"dopant": "Ca", "codopant": "Dy", "share": 75}, "added_cations_1e14_per_cm2": {"Ca": 1.81, "Dy": 5.44}, "method": "Learned potentials made this structure. NEP89 quenched the two films, and PET-MAD relaxed them, and then, with every mass set to 25 u, melted the middle of the stack at 5000 K, held it at 3200 K for 4.5 ps, cooled it to 1400 K in 9 ps and then to 100 K, and relaxed it. r²SCAN in our DFT code at 500 eV (PAW, Γ point, dipole correction) then relaxed it for up to 12 steps, towards 0.12 eV/Å. Atoms tagged 0 stayed where the potentials put them, and those tagged 2 moved as one body. The undoped stacks' and crystalline oxides' values were calculated beforehand in our DFT code, with the same PAW files. A threshold shift is the vacuum step of a blank, which is the same stack with a layer of HfO₂, less this stack's. The learned potential is poor for open 4f shells, so it melted Y in place of Dy, and only the DFT relaxation tells the two apart. There Dy is trivalent, with its 4f electrons held in the core, so their levels are left out of the gap.", "check_against_measurements": "This method missed its check: for six elements, differences between mean shifts were 0.32 V off, where 0.25 was allowed and predicting no change gives 0.44. That supports a large change's direction, and not its size. The other quantities are unchecked. No measured shift was compared for Ca. Measured with Dy alone, in other stacks: about −0.25 V from a 1 nm cap, of which an unknown share reached the interface (Van Elshocht et al., Journal of Vacuum Science and Technology B 27, 209, 2009).", "limits": "There is no silicon channel, gate metal or fixed charge, and the layer was put at the interface by hand. The potentials have no explicit long-range electrostatics. PET-MAD's energies favour large dipoles more than r²SCAN's do, so it probably exaggerates differences between layers. The slab's free faces can set its gap. The melt's height is fixed by an assumed volume for each oxide, which the added thickness mostly repeats.", "note": "This is one small glass. Its step scatters from glass to glass by 0.6 to 1.2 V, depending on the layer, so only the mean of many is a prediction. A state's shares are as our DFT code divides it among the atoms, and another division would give other shares.", "caution": "Some of these results are doubtful; see the notes after them.", "zero_of_the_shifts": "The blank only adds HfO₂ to HfO₂, which should shift nothing, yet its vacuum step lies 0.26 ± 0.05 V from that of the stack with no layer, for an unknown cause. So the zero of these shifts is unsure by about that much, and those from the blank were mostly more negative than the measured ones.", "threshold_shift_of_all_cells_V": {"mean": -0.595, "standard_error": 0.078, "cells": 128, "mean_from_the_stack_with_no_layer": -0.33}, "r2SCAN": {"vacuum_step_hafnia_less_silica_eV": -0.337, "slab_gap_eV": 4.159, "highest_filled_state_shares": {"O": 0.95, "Si": 0.0, "Hf": 0.05, "Dy": 0.0, "Ca": 0.0}, "lowest_empty_state_shares": {"O": 0.67, "Si": 0.26, "Hf": 0.01, "Dy": 0.05, "Ca": 0.01}, "threshold_shift_V": -1.358, "largest_force_left_eV_per_angstrom": 0.093, "dopants": {"Ca": {"effective_coordination_number": 5.38, "oxygen_bond_angstrom": 2.46, "share_of_its_oxygens_on_Si": 0.69, "share_of_its_oxygens_on_Hf": 0.23}, "Dy": {"effective_coordination_number": 4.74, "oxygen_bond_angstrom": 2.237, "share_of_its_oxygens_on_Si": 0.41, "share_of_its_oxygens_on_Hf": 0.55}}, "Si_O_Si_bridges": 43, "oxygens_on_one_Si": 11, "O_O_bonds": 0}, "structure_from_the_learned_potentials": {"cell_angstrom": [10.5, 10.5, 29.0], "elements": "O O O O O Si Si O O O O O O O Si O O Si O O O Si Si Si Si O O Si O O O Si O Si O O O O O O O Si O O O Si O Si O O Si Si O O Si O Si O O Si Si O O O Si O Si O O Si O Si O O O O Hf Hf O Hf Hf O O O O O O O O Hf O O Hf Hf O Hf O Hf Hf O O O Hf O Hf Hf O Hf O Hf O O O O Hf O Hf Hf O Hf O Hf O Hf O O O O O O O O O O O O O O O Hf Hf Hf O O O O Dy O O Dy O O O Ca O O Dy Dy Ca Dy Dy O O", "tags": "0001000011000001111000010111010011111001001001101011111011010011100111102112122122111112222121222111112112221121221212221112111222121122212121121111111111111111111", "positions_angstrom": [[8.595, 2.858, 5.132], [7.49, 2.323, 7.442], [4.572, 2.184, 7.726], [8.066, 6.168, 10.476], [8.938, 7.068, 8.383], [7.246, 3.088, 6.033], [4.482, 1.883, 6.137], [7.182, 4.684, 6.315], [7.402, 4.221, 11.98], [3.572, 0.876, 9.695], [0.291, 10.341, 7.796], [3.583, 8.041, 5.68], [9.866, 8.601, 6.09], [5.073, 6.066, 6.244], [10.054, 2.414, 5.734], [7.996, 5.165, 16.058], [0.597, 7.614, 11.567], [4.992, 1.662, 9.257], [2.748, 3.005, 11.782], [5.875, 2.416, 5.453], [7.478, 7.368, 6.282], [3.532, 6.531, 6.284], [8.811, 2.454, 8.364], [7.33, 8.241, 12.453], [6.568, 6.095, 6.818], [8.55, 4.142, 8.88], [1.961, 9.486, 10.278], [4.901, 2.511, 14.451], [2.935, 6.519, 7.804], [3.384, 4.749, 9.792], [10.207, 0.818, 5.396], [3.209, 9.513, 6.267], [2.269, 5.678, 12.01], [3.128, 10.261, 15.034], [0.603, 10.195, 12.344], [4.467, 8.913, 10.08], [9.048, 1.203, 9.329], [2.65, 5.409, 5.47], [6.499, 6.269, 8.439], [5.547, 2.848, 10.288], [4.184, 0.282, 5.892], [2.167, 3.931, 6.011], [1.043, 5.745, 9.665], [8.343, 9.506, 7.909], [10.048, 2.59, 7.344], [8.06, 5.766, 8.952], [5.615, 2.601, 12.948], [9.527, 10.202, 8.806], [8.049, 6.784, 12.843], [0.786, 3.398, 5.308], [3.247, 4.431, 11.391], [0.605, 9.182, 11.126], [9.864, 9.351, 10.105], [6.008, 8.14, 13.428], [0.816, 6.049, 11.267], [2.064, 4.099, 7.646], [3.271, 9.763, 9.401], [4.712, 9.847, 15.674], [1.741, 9.798, 5.672], [8.404, 5.515, 11.871], [8.673, 8.107, 7.114], [3.147, 9.31, 7.87], [10.032, 5.226, 11.923], [8.149, 9.537, 12.932], [5.759, 9.766, 10.656], [3.262, 2.797, 5.606], [2.335, 5.307, 8.716], [6.872, 8.59, 10.915], [6.052, 0.408, 9.464], [5.883, 3.613, 11.736], [2.537, 9.539, 16.523], [0.245, 10.005, 6.206], [4.036, 2.718, 23.802], [2.935, 2.678, 19.781], [7.723, 9.45, 15.49], [1.594, 2.718, 23.862], [6.459, 1.008, 19.524], [2.744, 4.467, 23.436], [9.244, 7.967, 21.848], [4.439, 9.494, 17.642], [0.155, 6.216, 22.338], [9.284, 9.722, 23.798], [5.204, 6.275, 20.18], [2.75, 5.285, 19.123], [3.146, 9.601, 19.408], [5.021, 0.794, 18.255], [3.038, 9.208, 13.78], [9.284, 2.721, 23.8], [6.842, 2.719, 23.855], [2.742, 0.967, 23.436], [6.523, 0.969, 22.037], [4.536, 6.594, 15.192], [7.99, 4.468, 23.429], [4.51, 4.259, 19.613], [1.594, 9.715, 23.861], [0.157, 2.719, 22.332], [9.246, 0.975, 21.844], [0.726, 1.66, 16.403], [2.074, 0.659, 19.949], [7.693, 1.01, 17.939], [10.202, 4.695, 18.16], [0.468, 9.784, 20.259], [2.743, 7.966, 23.438], [8.122, 6.529, 19.584], [1.408, 3.658, 18.864], [5.405, 6.219, 22.328], [6.519, 4.469, 22.038], [7.99, 7.968, 23.43], [1.557, 6.259, 16.241], [8.381, 9.732, 17.325], [3.996, 0.969, 21.85], [5.764, 9.661, 20.221], [6.843, 6.22, 23.853], [4.036, 9.721, 23.807], [9.962, 7.975, 19.629], [3.994, 7.973, 21.851], [3.028, 7.4, 19.675], [7.993, 0.969, 23.427], [1.272, 0.968, 22.046], [0.158, 9.716, 22.331], [0.069, 6.179, 20.328], [9.019, 4.628, 19.763], [5.544, 2.643, 20.273], [5.406, 2.719, 22.329], [5.127, 4.265, 17.764], [1.683, 0.722, 14.887], [7.676, 3.463, 19.016], [1.27, 4.47, 22.05], [1.596, 6.216, 23.868], [4.039, 6.219, 23.804], [1.35, 7.771, 18.732], [6.844, 9.72, 23.856], [8.244, 9.202, 19.431], [6.404, 8.532, 17.68], [9.241, 4.475, 21.845], [3.992, 4.473, 21.848], [9.284, 6.218, 23.809], [1.192, 1.428, 18.354], [1.271, 7.963, 22.049], [0.992, 8.098, 16.646], [5.405, 9.72, 22.332], [6.671, 7.88, 19.581], [9.668, 2.757, 15.905], [6.521, 7.97, 22.039], [4.002, 1.123, 14.232], [0.039, 3.069, 20.215], [6.212, 10.437, 14.129], [5.34, 10.485, 12.021], [10.105, 10.432, 16.47], [3.509, 5.157, 16.462], [1.699, 3.501, 16.813], [6.184, 2.006, 15.322], [9.635, 8.029, 17.584], [2.806, 0.843, 12.23], [0.078, 8.046, 14.906], [4.043, 7.517, 18.077], [7.273, 3.256, 16.882], [10.17, 4.922, 16.071], [6.754, 7.095, 15.604], [3.964, 7.304, 13.388], [9.915, 9.841, 14.232], [4.097, 3.772, 14.916], [4.782, 4.845, 11.91]]}, "structure_after_r2SCAN": {"cell_angstrom": [10.5, 10.5, 29.0], "elements": "O O O O O Si Si O O O O O O O Si O O Si O O O Si Si Si Si O O Si O O O Si O Si O O O O O O O Si O O O Si O Si O O Si Si O O Si O Si O O Si Si O O O Si O Si O O Si O Si O O O O Hf Hf O Hf Hf O O O O O O O O Hf O O Hf Hf O Hf O Hf Hf O O O Hf O Hf Hf O Hf O Hf O O O O Hf O Hf Hf O Hf O Hf O Hf O O O O O O O O O O O O O O O Hf Hf Hf O O O O Dy O O Dy O O O Ca O O Dy Dy Ca Dy Dy O O", "tags": "0001000011000001111000010111010011111001001001101011111011010011100111102112122122111112222121222111112112221121221212221112111222121122212121121111111111111111111", "positions_angstrom": [[8.595, 2.858, 5.132], [7.49, 2.323, 7.442], [4.572, 2.184, 7.726], [8.068, 6.113, 10.475], [8.938, 7.068, 8.383], [7.246, 3.088, 6.033], [4.482, 1.883, 6.137], [7.182, 4.684, 6.315], [7.406, 4.142, 11.959], [3.592, 0.835, 9.694], [0.291, 10.341, 7.796], [3.583, 8.041, 5.68], [9.866, 8.601, 6.09], [5.073, 6.066, 6.244], [10.054, 2.414, 5.734], [8.157, 4.887, 16.002], [0.568, 7.552, 11.542], [5.002, 1.624, 9.248], [2.784, 2.923, 11.754], [5.875, 2.416, 5.453], [7.478, 7.368, 6.282], [3.532, 6.531, 6.284], [8.811, 2.454, 8.364], [7.38, 8.138, 12.38], [6.568, 6.095, 6.818], [8.556, 4.135, 8.869], [2.007, 9.396, 10.287], [4.975, 2.329, 14.438], [2.935, 6.519, 7.804], [3.388, 4.734, 9.783], [10.207, 0.818, 5.396], [3.209, 9.513, 6.267], [2.256, 5.589, 11.995], [3.261, 10.003, 14.994], [0.64, 10.12, 12.346], [4.523, 8.88, 10.04], [9.049, 1.202, 9.326], [2.65, 5.409, 5.47], [6.499, 6.269, 8.439], [5.55, 2.817, 10.265], [4.184, 0.282, 5.892], [2.167, 3.931, 6.011], [1.042, 5.728, 9.646], [8.343, 9.506, 7.909], [10.048, 2.59, 7.344], [8.061, 5.759, 8.943], [5.611, 2.516, 12.915], [9.527, 10.202, 8.806], [8.103, 6.687, 12.824], [0.786, 3.398, 5.308], [3.247, 4.361, 11.37], [0.631, 9.123, 11.116], [9.901, 9.348, 10.09], [6.048, 8.0, 13.326], [0.818, 5.993, 11.254], [2.064, 4.099, 7.646], [3.302, 9.723, 9.408], [4.84, 9.596, 15.619], [1.741, 9.798, 5.672], [8.427, 5.419, 11.849], [8.673, 8.107, 7.114], [3.147, 9.31, 7.87], [10.049, 5.124, 11.864], [8.217, 9.406, 12.887], [5.821, 9.716, 10.623], [3.262, 2.797, 5.606], [2.335, 5.307, 8.716], [6.938, 8.531, 10.843], [6.073, 0.38, 9.429], [5.879, 3.545, 11.731], [2.676, 9.228, 16.459], [0.245, 10.005, 6.206], [4.2, 2.356, 23.754], [3.099, 2.362, 19.758], [7.874, 9.246, 15.437], [1.759, 2.355, 23.814], [6.566, 0.643, 19.492], [2.908, 4.105, 23.389], [9.408, 7.604, 21.8], [4.576, 9.148, 17.58], [0.32, 5.854, 22.29], [9.449, 9.36, 23.75], [5.39, 5.903, 20.136], [2.927, 4.959, 19.042], [3.275, 9.248, 19.355], [5.115, 0.437, 18.228], [3.16, 8.996, 13.71], [9.448, 2.359, 23.753], [7.007, 2.357, 23.807], [2.907, 0.605, 23.388], [6.688, 0.607, 21.989], [4.719, 6.381, 15.219], [8.154, 4.106, 23.381], [4.675, 3.912, 19.578], [1.759, 9.353, 23.813], [0.322, 2.356, 22.284], [9.411, 0.613, 21.796], [0.878, 1.367, 16.393], [2.232, 0.324, 19.918], [7.792, 0.704, 17.912], [10.367, 4.382, 18.128], [0.637, 9.424, 20.207], [2.908, 7.604, 23.39], [8.299, 6.207, 19.541], [1.57, 3.333, 18.84], [5.57, 5.857, 22.28], [6.684, 4.107, 21.99], [8.155, 7.606, 23.382], [1.664, 6.003, 16.133], [8.5, 9.439, 17.31], [4.16, 0.607, 21.802], [5.893, 9.283, 20.162], [7.008, 5.857, 23.806], [4.201, 9.359, 23.76], [10.102, 7.626, 19.566], [4.159, 7.611, 21.803], [3.138, 7.091, 19.634], [8.157, 0.607, 23.38], [1.436, 0.606, 21.998], [0.323, 9.354, 22.283], [0.263, 5.841, 20.273], [9.187, 4.304, 19.729], [5.708, 2.293, 20.221], [5.57, 2.356, 22.281], [5.287, 3.942, 17.715], [1.823, 0.468, 14.862], [7.81, 3.211, 18.969], [1.434, 4.107, 22.003], [1.761, 5.854, 23.821], [4.204, 5.857, 23.757], [1.49, 7.437, 18.637], [7.009, 9.358, 23.808], [8.378, 8.861, 19.389], [6.567, 8.218, 17.601], [9.405, 4.113, 21.798], [4.157, 4.111, 21.8], [9.449, 5.856, 23.761], [1.364, 1.11, 18.332], [1.436, 7.601, 22.001], [1.074, 7.833, 16.56], [5.57, 9.358, 22.284], [6.8, 7.518, 19.516], [9.817, 2.427, 15.863], [6.686, 7.608, 21.991], [4.116, 0.919, 14.231], [0.193, 2.729, 20.167], [6.324, 10.268, 14.122], [5.452, 10.416, 12.003], [10.264, 10.119, 16.488], [3.645, 4.957, 16.502], [1.837, 3.209, 16.795], [6.298, 1.822, 15.25], [9.742, 7.704, 17.51], [2.832, 0.745, 12.286], [0.21, 7.861, 14.8], [4.233, 7.176, 18.078], [7.362, 3.027, 16.87], [10.331, 4.582, 16.048], [6.964, 6.827, 15.53], [4.074, 7.075, 13.42], [9.97, 9.668, 14.235], [4.155, 3.565, 14.936], [4.777, 4.785, 11.915]]}, "notes_on_the_results": {"known_limit": "Where our DFT code holds a lanthanide's 4f shell in the core, it uses pslibrary's PAW files with an added f projector. That projector was set by agreement with VASP, so a repeat in VASP isn't wholly independent. "}, "run_times": ["melt and quench of 2 cells with the learned potential PET-MAD, 64 runs (163 atoms): 2,611 to 8,496 s each on 4 vCPUs (AMD EPYC, Intel Xeon).", "r²SCAN relaxation in our DFT code, 128 runs (163 atoms): 133 to 1,072 s each on 16 vCPUs (AMD EPYC, Intel Xeon).", "HSE06 single point in our DFT code, 4 runs (163 atoms): 507 to 1,267 s each on 16 vCPUs (AMD EPYC, Intel Xeon)."]}